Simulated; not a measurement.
{"subject": "Diffusion of one B adatom on monolayer h-BN", "series": ["Adatoms on monolayer h-BN, in which the adatom changes", "B adatoms on free-standing monolayers, in which the monolayer changes"], "substrate": "The cell has B₂₅N₂₅ and one adatom, in 12.50 × 12.50 Å at 60°, and is 15.5 Å high. The sheet is free-standing, with no atom held, and its unstrained r²SCAN+rVV10 lattice constant is 2.499 Å. The clean slab was relaxed in each semilocal method, also from one random shake, which found nothing lower by over 0.02 eV.", "method": {"r²SCAN+rVV10": "Plane-wave PAW in the DFT code, with a cutoff of 510 eV (the middle of a smooth one), 2 × 2 k-points centred on Γ, Gaussian smearing of 0.01 eV extrapolated to zero, and a dipole correction. Spin is collinear, with a free moment. Each site and saddle is converged to 0.03 eV/Å on DFT's own forces, and each saddle's DFT curvature along its path is negative or nearly zero, unless a doubt says otherwise. Forces had an SCF tolerance of 1e-6 eV an atom, which is looser than the default. Each energy had the default, and the program's search for lower electronic states.", "rev-vdW-DF2": "Converged in the same way at its own lattice constant (+0.4%), with a cutoff of 510 eV. Its points began at r²SCAN+rVV10's, and it had no search of its own for other sites or paths.", "PBEsol": "Converged in the same way at its own lattice constant (+0.2%), with a cutoff of 510 eV. Its points began at r²SCAN+rVV10's, and it had no search of its own for other sites or paths.", "HSE06+D3(BJ)": "Single points on r²SCAN+rVV10's structures, at 510 eV, with the search for lower electronic states. D3 has its published weights, under which its coefficients can jump along a path, so the barriers are HSE06's without it. Only each route's highest saddle was repeated.", "search": "The learned potential PET-MAD-S v1.6.0 and then PET-OMat-S v1.0.0, corrected to this case's 32 r²SCAN+rVV10 points, proposed the structures. From 6 unlike places it found 3 sites and traced 6 paths between sites. Exchange with the surface's atoms isn't covered. Every energy here is DFT's, but which sites a saddle joins, and the stability of each point in other directions, rest on that corrected potential.", "left_out": "The energies have no zero-point or thermal part, and no spin–orbit coupling. The cell is neutral, and the surface has no defects but those named."}, "known_errors": ["Against 87 measured barriers on flat faces, mostly of metals, r²SCAN+rVV10's median error is 26% (0.08 eV), more often too high than too low, which misses our mark of 20%. Between cases that share an adatom or a substrate and differ by over 0.1 eV, it has the right order in 169 of 186 pairs, with a mean error of 47% of the mean difference. The measurements have errors too, and those of different laboratories sometimes differ severalfold. Only 9 of them aren't on metals (Ge(001), Si(001), TiO2(110), graphene), and there the median error is 31% (0.09 eV), or 26% in PBEsol.", "Against 26 measured adsorption energies of metal atoms, nearly all on metals, r²SCAN+rVV10's median error is 26% (0.53 eV; always guessing the measured median gives 15%), and it binds too strongly in 21. That misses our mark of 10%.", "A harder search from other starts, begun on another potential, was made for 10 random cases of this sort. It changed 1 of 8 barriers by over 0.03 eV (+0.03 eV), and 1 more had a value in only one of the searches. Rearranged structures are only met by chance, and it met one over 0.1 eV below the usual search's lowest in none of those cases. In one its lowest site was 0.4 eV (15%) higher.", "In 5 random cases on sheets, a wider cell changed barriers by a mean of 0.01 eV (2% of their mean size) and at most 0.02 eV, and adsorption energies by a mean of 0.03 eV (1% of their mean size) and at most 0.08 eV. In 1 case the larger cell gave no barrier."], "meanings": "An adsorption energy is from the clean slab and the free atom, and is negative where the atom binds. A barrier for hopping is the highest saddle on the lowest route that was found from the adatom's lowest site to a copy of it, less that site's energy. A structure counts as rearranged, and not as a site, if an atom of the slab has left its place, or if the adatom lies over 2 Å below where it would touch the slab from above (by covalent radii).", "energies_eV": {"barrier for hopping, in the easiest direction": {"r²SCAN+rVV10": 0.298, "rev-vdW-DF2": 0.241, "PBEsol": 0.295, "HSE06": 0.322}, "adsorption energy": {"r²SCAN+rVV10": -0.657, "rev-vdW-DF2": -0.673, "PBEsol": -0.947, "HSE06+D3(BJ)": -0.616}}, "agreement_between_methods": ["The barrier for hopping spans 0.081 eV among these 4 methods, or 28% of their mean size.", "The adsorption energy spans 0.331 eV among these 4 methods, or 46% of their mean size.", "They agree on the sign of each energy that more than one of them gives."], "rates_per_second": {"about": "At 25, 100, 250 and 400 °C, for crossing one copy of that saddle from the site that its barrier counts from, by transition-state theory with no tunnelling or recrossing. Every method takes r²SCAN+rVV10's prefactors, which treat the adatom alone, on a held slab, as a quantum harmonic oscillator. The prefactors haven't been checked against measurements, and an error of 0.1 eV in a barrier changes a rate 49-fold at 25 °C and 5.6-fold at 400 °C.", "hopping, in the easiest direction": {"prefactor": "2.2e13, 2.0e13, 1.9e13, 1.8e13 (from vibrations of 6.2, 10.5 and 14.9 THz at the site, and 6.2 and 9.2 THz across the saddle)", "r²SCAN+rVV10": "2.0e8, 1.9e9, 2.5e10, 1.1e11", "rev-vdW-DF2": "1.9e9, 1.1e10, 8.9e10, 2.8e11", "PBEsol": "2.3e8, 2.1e9, 2.7e10, 1.1e11", "HSE06": "8.0e7, 9.0e8, 1.5e10, 7.0e10", "fastest_over_slowest": "23, 12, 6, 4"}}, "routes_in_r²SCAN+rVV10": {"barrier for hopping, in the easiest direction": "Routes of this height span the whole plane. On the corrected potential one of them has 2 moves, of 0.7 and 1.8 Å, and advances by (1.2, 2.2) Å."}, "sites_and_saddles_in_r²SCAN+rVV10": {"lowest site": {"place": "0.3 Å from a bond's middle", "nearest_neighbours_A": "1 N at 1.61, 1 B at 1.78", "height_over_the_clean_slab's_outermost_atom_A": 1.86, "most_displaced_atom_of_the_slab": "B, by 0.47 Å", "adatom's_Bader_charge_e": 0.31, "adatom's_Hirshfeld_moment_muB": 0.54, "cell's_moment_muB": 1.0, "highest_filled_and_lowest_empty_level_at_the_sampled_k_points_from_the_vacuum_eV": {"r²SCAN+rVV10": [-4.69, -2.94], "HSE06+D3(BJ)": [-5.14, -2.64]}, "atoms_around_the_adatom_A": "B 0.00 0.00 0.00; N 0.00 -0.45 -1.55; B 0.00 1.11 -1.40; B 1.28 -1.16 -1.76; B -1.28 -1.16 -1.76; N 1.26 1.77 -1.72; N -1.27 1.77 -1.72; N 2.49 -0.41 -1.78; N -2.50 -0.41 -1.78; B 2.49 1.05 -1.79; B -2.50 1.05 -1.79; N 1.25 -2.58 -1.89; N -1.26 -2.58 -1.88; B 0.00 -3.30 -1.90; B 1.25 3.20 -1.82; B -1.26 3.20 -1.82"}, "saddle of the hop": {"energy_over_the_lowest_site_eV": 0.298, "place": "0.6 Å from the site above B", "nearest_neighbours_A": "1 B at 1.93", "height_over_the_clean_slab's_outermost_atom_A": 2.03, "most_displaced_atom_of_the_slab": "B, by 0.22 Å", "adatom's_Bader_charge_e": 0.0, "adatom's_Hirshfeld_moment_muB": 0.59, "cell's_moment_muB": 1.0, "highest_filled_and_lowest_empty_level_at_the_sampled_k_points_from_the_vacuum_eV": {"r²SCAN+rVV10": [-4.51, -2.7], "HSE06+D3(BJ)": [-4.92, -2.51]}, "adatom's_rough_share_of_the_motion_along_the_path": 0.87, "atoms_around_the_adatom_A": "B 0.00 0.00 0.00; B -0.59 0.33 -1.81; N 0.71 1.03 -1.92; N -0.55 -1.14 -1.92; B 1.96 0.30 -2.00; B 0.71 -1.86 -2.00; N -1.83 1.04 -2.05; N 1.96 -1.14 -2.05; B 0.70 2.48 -1.96; B -1.81 -1.86 -1.95; B -1.81 2.47 -2.05; B -3.06 0.31 -2.05; N -0.55 3.19 -1.98; N -3.05 -1.13 -1.98; N 3.20 1.03 -2.04; N 0.70 -3.30 -2.03"}}, "clean_surface": {"band_edges_on_a_Γ_centred_3x3_mesh_from_the_vacuum_eV": {"r²SCAN+rVV10": [-6.04, -0.84], "HSE06+D3(BJ)": [-6.57, -0.9]}, "the_same_at_the_k_points_of_the_adatom's_runs,_which_can_miss_the_edges": {"r²SCAN+rVV10": [-6.23, -0.84], "HSE06+D3(BJ)": [-6.77, -0.9]}}, "free_atom": {"moment_muB": {"r²SCAN+rVV10": 1.0, "rev-vdW-DF2": 1.0, "PBEsol": 1.0, "HSE06+D3(BJ)": 1.0}}, "run_times": ["r²SCAN+rVV10 scan of a sheet's lattice constant in the DFT code (2 atoms): 7 s on 8 vCPUs (AMD EPYC).", "r²SCAN+rVV10 relaxation of a clean slab (50 atoms): 38 s on 16 vCPUs (AMD EPYC).", "search for sites and paths on the learned potential PET-MAD-S v1.6.0 (51 atoms): 64 s on 8 vCPUs (Intel Xeon).", "r²SCAN+rVV10 single points that steer the search in the DFT code, 7 runs (51 atoms): 10 to 22 s each on one H100.", "search for sites and paths on the learned potential PET-OMat-S v1.0.0, corrected to the DFT points so far, 4 runs (51 atoms): 108 to 263 s each on 8 vCPUs (AMD EPYC, Intel Xeon).", "r²SCAN+rVV10 points that settle a minimum, and its search for lower states, in the DFT code (51 atoms): 31 s on one H100.", "r²SCAN+rVV10 points that settle a saddle, and its search for lower states, in the DFT code, 2 runs (51 atoms): 39 to 43 s each on one H100.", "r²SCAN+rVV10 single point of a clean slab, with the search for lower states, in the DFT code (50 atoms): 35 s on 16 vCPUs (AMD EPYC).", "r²SCAN+rVV10 states of a free atom in the DFT code (1 atoms): 610 s on 8 vCPUs (Intel Xeon).", "r²SCAN+rVV10 single point of a clean slab, for its band edges, in the DFT code (50 atoms): 6 s on one H200.", "r²SCAN+rVV10 single points for the adatom's vibrations in the DFT code, 2 runs (51 atoms): 15 to 21 s each on one H100.", "rev-vdW-DF2 scan of a sheet's lattice constant in the DFT code (2 atoms): 8 s on 8 vCPUs (AMD EPYC).", "rev-vdW-DF2 relaxation of a clean slab, 2 runs (50 atoms): 7 to 60 s each on 16 vCPUs (AMD EPYC).", "rev-vdW-DF2 single point of a clean slab, with the search for lower states, in the DFT code (50 atoms): 23 s on 16 vCPUs (AMD EPYC).", "rev-vdW-DF2 states of a free atom in the DFT code (1 atoms): 154 s on 8 vCPUs (AMD EPYC 9755).", "rev-vdW-DF2 points that settle a minimum, and its search for lower states, in the DFT code (51 atoms): 26 s on one H100.", "rev-vdW-DF2 points that settle a saddle, and its search for lower states, in the DFT code, 2 runs (51 atoms): 29 to 49 s each on one H100.", "PBEsol scan of a sheet's lattice constant in the DFT code (2 atoms): 7 s on 8 vCPUs (AMD EPYC).", "PBEsol relaxation of a clean slab, 2 runs (50 atoms): 7 to 28 s each on 16 vCPUs (AMD EPYC).", "PBEsol single point of a clean slab, with the search for lower states, in the DFT code (50 atoms): 20 s on 16 vCPUs (AMD EPYC).", "PBEsol states of a free atom in the DFT code (1 atoms): 92 s on 8 vCPUs (AMD EPYC).", "PBEsol points that settle a minimum, and its search for lower states, in the DFT code (51 atoms): 20 s on one H100.", "PBEsol points that settle a saddle, and its search for lower states, in the DFT code, 2 runs (51 atoms): 28 to 40 s each on one H100.", "HSE06+D3(BJ) single point of a clean slab, with the search for lower states, in the DFT code (50 atoms): 27 s on one H200.", "HSE06+D3(BJ) states of a free atom in the DFT code (1 atoms): 229 s on 8 vCPUs (Intel Xeon).", "HSE06+D3(BJ) single point of a clean slab, for its band edges, in the DFT code (50 atoms): 14 s on one H200.", "HSE06+D3(BJ) single points, with the search for lower states, in the DFT code (51 atoms): 32 s on one H100."]}